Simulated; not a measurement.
{"formula": "LaPd2Ga", "space_group": "Pnma", "property": "phonon-limited electrical resistivity", "method": {"name": "An attempt at harmonic phonons and their coupling to the electrons by linear response in r²SCAN, without spin–orbit coupling", "program": "our DFT code", "known_error": "In our tests, several metals that have been made had an imaginary phonon in PBEsol, and of the 48 that didn't, three had one in r²SCAN."}, "structure": {"cell": {"a": 7.686, "b": 7.039, "c": 5.871}, "sites": [["La", "4c", 0.0353, 0.25, 0.1542], ["Pd", "8d", 0.1742, 0.053, 0.5882], ["Ga", "4c", 0.3775, 0.25, 0.8452]], "relaxed_in": "r²SCAN", "starting_structure": "a calculated one from the Materials Project"}, "values": {"resistivity_300K_microohm_cm": null}, "ground_state": {"method": "r²SCAN", "program": "our DFT code", "energy_above_hull_meV_per_atom": 0, "magnetic_order": "none"}, "notes_on_the_results": {"notes": ["No value is given. In r²SCAN it has an imaginary harmonic phonon, of 3.7i meV at Γ. The crystal may distort, or be held by its atoms' own motion, or the functional may be wrong. A mode this small can also come from too few k-points. In that phonon, Pd has 59% of the atoms' mean square displacement, Ga 29% and La 13%. That displacement is 58% along c and 42% along b. Of the mean square motion between Pd and its nearest neighbours (Ga and Pd), 1% is along the bonds and the rest across them.", "The remaining notes are on the crystal's structure and ground state.", "An estimate puts this formula's other structure higher. It rests on a stored DFT result in ABINIT's r²SCAN, shifted by a fit to the scale of our DFT code's r²SCAN. Only the shift depends on a structure that a learned potential relaxed."]}, "run_times": {"this_property": ["Our DFT code, r²SCAN single point (16 atoms, 36 k-points): 14 s on 4 vCPUs (AMD EPYC).", "Our DFT code, r²SCAN single point (16 atoms, 300 k-points): 16 s on 16 vCPUs (AMD EPYC).", "Our DFT code, r²SCAN relaxation (16 atoms, 120 k-points, 2 steps): 14 s on 16 vCPUs (AMD EPYC).", "Our DFT code, r²SCAN DFPT electron–phonon coupling with its ground state, Boltzmann resistivity and Eliashberg equations, stopped early after an imaginary phonon (16 atoms, 108 k-points, 4-point q-mesh): 3.4 min on 60 vCPUs (Intel Xeon).", "Together these used 3.5 vCPU-hours."]}}